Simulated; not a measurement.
{"formula": "Mn2Te3", "space_group": "P2_1/m", "property": "magnetic ground state among collinear orders", "method": {"name": "r²SCAN", "program": "dft", "known_error": "On metals of V to Ni other than oxides and halides in our tests, it told rightly whether a magnet has a net moment or is an antiferromagnet in 82 of 96, made strong magnets' net moments 14% too large on average, and gave moments to 13 of 22 that have no magnetic order. Its competing phases and elements may have used any of our builds. Put on one zero, their energies agreed within 0.13 meV per atom in nine of ten, but about one magnetic run in fifty ended in another state."}, "notes": ["The moments are spins alone, and a site's is that within a sphere whose radius is about 0.4 of its atom's shortest bond.", "A label such as Mn1 counts that element's sites, in the structure's order.", "The values with spin–orbit coupling rest on a further run, with no atom moved and the spins started along c. All the others leave it out.", "The polarisation is averaged over about 0.1 eV.", "Moments that are too large can reverse the polarisation's sign, as they do in iron.", "In our tests r²SCAN made most magnetic metals' net moments too large, a few by over half. A weak moment can be several times too large, and even a large one may not be real.", "r²SCAN's large moments on Mn made several metals' volumes over 5% too large in our tests."], "caution": "Some of these results are doubtful; see the notes after them.", "values": {"magnetic_order": "ferromagnetic", "kind_of_order_is_decided_in_this_method": true, "net_moment_μB_per_formula_unit": 8.0, "magnetisation_T": 0.7, "site_moments_μB": {"Mn1": 4.04, "Mn2": 4.18, "Te1": -0.11, "Te2": -0.19, "Te3": -0.12}, "spin_polarisation_at_fermi_level_percent": 97, "with_spin_orbit": {"sizes_of_spin_moments_μB": {"Mn": {"from": 4.04, "to": 4.18}, "Te": 0.13}, "net_spin_moment_μB_per_formula_unit": 8.05}, "without_it_on_the_same_k_points": {"sizes_of_spin_moments_μB": {"Mn": {"from": 4.04, "to": 4.18}, "Te": 0.14}, "net_spin_moment_μB_per_formula_unit": 8.01}, "list_of_orders": [{"order": "parallel spins", "energy_meV_per_magnetic_atom": 0}, {"order": "spins opposed in none of the Mn1–Mn2 pairs at 3.33 Å, all of the Mn1–Mn1 pairs at 3.80 Å, all of the Mn2–Mn2 pairs at 3.82 Å, none at 4.33 Å and none of the Mn1–Mn2 pairs at 5.25 Å", "energy_meV_per_magnetic_atom": 46}, {"order": "spins opposed in none of the Mn1–Mn2 pairs at 3.33 Å, all of the Mn1–Mn1 pairs at 3.80 Å, none of the Mn2–Mn2 pairs at 3.82 Å, none at 4.33 Å and none of the Mn1–Mn2 pairs at 5.25 Å", "energy_meV_per_magnetic_atom": 50}, {"order": "spins opposed in all of the Mn1–Mn2 pairs at 3.33 Å, none of the Mn1–Mn1 pairs at 3.80 Å, all of the Mn2–Mn2 pairs at 3.82 Å, none at 4.33 Å and all of the Mn1–Mn2 pairs at 5.25 Å", "energy_meV_per_magnetic_atom": 52}]}, "structure": {"cell": {"a": 7.048, "b": 4.053, "c": 9.617, "beta": 103.12}, "sites": [["Mn", "2e", 0.1399, 0.25, 0.157], ["Mn", "2e", 0.275, 0.25, 0.5125], ["Te", "2e", 0.5243, 0.25, 0.32], ["Te", "2e", 0.7635, 0.25, 1.0067], ["Te", "2e", 0.9613, 0.25, 0.6555]], "relaxed_in": "r²SCAN", "starting_structure": "a calculated one from the Alexandria database"}, "ground_state": {"method": "r²SCAN", "program": "dft", "energy_above_hull_meV_per_atom": 38}, "notes_on_the_results": {"notes": ["By their coarse meshes of k-points, the list's energies can be several meV off.", "Another structure of this formula, one built by analogy with a form of Cr₂Te₃, in space group P-31c, lies 8 meV per atom below the crystal.", "This is the lowest state found from 25 collinear starts. The list's distances and energies, per Mn, are from rougher runs with fewer k-points, on the structure relaxed from parallel spins. With the two compared states relaxed and with the full k-points, the best other state lies 31 meV per Mn higher. The list leaves out further states, from +53 up.", "The best other state, which lay at +46 meV per Mn in the rougher runs, has relaxed into a structure that differs from the ground state's by a strain of up to 1.6% and shifts of up to 0.10 Å. A start with parallel spins that is relaxed from there reaches no clearly lower form.", "It isn't a half-metal: the minority spin has a gap of 0.36 eV, but the Fermi level lies 0.14 eV below it."]}}